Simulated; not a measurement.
{"material": "amorphous Hf₇₉Al₁₅La₆ oxide", "family": "amorphous high-κ oxides", "design": {"base": "Hf", "second": "Al", "second_percent": 15, "third": "La", "third_percent": 6, "fourth": null, "fourth_percent": 0, "nitrogen": 0}, "nominal_atomic_percent": {"Al": 5.18, "Hf": 27.29, "La": 2.07, "O": 65.46}, "method": "One cell of this glass, which learned potentials quenched from the melt and DFT then relaxed. One cell's values scatter about the glass's. Springs kept the hot anions from pairing. So fast a quench leaves more disorder than a real glass has, and the composition may really crystallise or unmix. VASP then calculated the cells in r²SCAN+rVV10 at one k-point, without spin. A cell counts as relaxed if no force is over 0.15 eV/Å. A learned potential proposes how the ions follow a strain or a field, and directions in which it slides are pinned. That can leave one cell's modulus a fifth too high. The moduli are Voigt's averages, an upper bound. Neighbours are counted within 1.32 times the cation's usual distance to its three nearest anions, and their means are over the cations. The mean bond length averages each kind of bond's median. The formation energy is from the elements' crystals and molecules, whose runs had their own cutoff and k-meshes, with no correction. The electrons' responses are plain r²SCAN's. The spectrum is of independent electrons on a finer mesh, with the empty bands raised by HSE06's shift. Tauc's line is fitted where α is 30,000 to 200,000 per cm, and no gap is given where it ends well below the cells' lowest transitions. The index is at 633 nm, from ε∞ in a finite field, with that spectrum's dispersion.", "check_against_measurements": {"summary": "Against measurements on dense films and bulk glasses of oxides and oxynitrides, this method's mean error, and its root-mean-square error in a change, were: density 1% low and 5% (45 cases); Young's modulus 18% low and 21% (29 cases); index 1% high and 3% (34 cases); dielectric constant κ 3% low and 37% (76 cases); Tauc gap 13% low and 23% (31 cases, and 1 with no value). Over amorphous materials of all sorts, they were 1% high and 2% for 50 bond lengths, and 1% high and 13% for 53 coordination numbers. No formation energy or thermal conductivity was compared.", "properties": {"density": {"bar": "met", "least_change_taken_as_resolved": "12%"}, "Young's modulus": {"bar": "missed, with an error in a change of 21% (23% among films), against a bar of 11% and 64% for predicting no change", "least_change_taken_as_resolved": "26%"}, "refractive index": {"bar": "missed, with an error in a change of 4.1% among films, against a bar of 3.5% and 19% for predicting no change", "least_change_taken_as_resolved": "7%"}, "dielectric constant κ": {"bar": "missed, with an error in a change of 37% (45% among films), against a bar of 15% and 90% for predicting no change", "least_change_taken_as_resolved": "57%"}, "Tauc gap": {"bar": "missed, with an error in a change of 23%, against a bar of 9% and 39% for predicting no change", "least_change_taken_as_resolved": "26%"}, "mean bond length": {"bar": "missed, with an error in a change of 2.7% among films, against a bar of 2% and 22% for predicting no change", "least_change_taken_as_resolved": "4%"}, "mean coordination number": {"bar": "missed, with an error in a change of 13% (15% among films), against a bar of 10% and 69% for predicting no change", "least_change_taken_as_resolved": "17%"}}}, "atoms_in_the_cell": {"Al": 5, "Hf": 27, "La": 3, "O": 66}, "density_g_per_cm3": 8.599, "youngs_modulus_gpa": 140.502, "mean_coordination": 6.2, "mean_bond_length_angstrom": 2.112, "formation_energy_ev_per_atom": -3.676, "bulk_modulus_gpa": 126.877, "shear_modulus_gpa": 53.405, "failures": [], "structure_from_the_learned_potential": {"cubic_cell_side_angstrom": 10.755, "positions_angstrom": {"Al": [[2.575, 2.738, 8.54], [1.032, 3.116, 6.223], [1.431, 6.458, 4.654], [2.068, 7.803, 7.692], [10.734, 6.877, 10.413]], "Hf": [[7.397, 6.63, 4.842], [9.354, 4.292, 5.018], [6.744, 2.41, 4.363], [2.126, 8.159, 1.742], [2.351, 0.064, 6.582], [3.09, 2.798, 0.863], [7.783, 4.763, 1.987], [7.63, 9.832, 3.734], [5.704, 3.633, 9.443], [5.821, 1.22, 1.636], [9.685, 7.853, 2.35], [5.994, 0.228, 7.233], [9.026, 1.836, 1.751], [7.933, 5.882, 9.713], [5.635, 7.762, 8.064], [4.443, 4.636, 3.548], [8.279, 2.283, 7.721], [10.538, 3.213, 10.122], [7.39, 9.456, 10.606], [4.478, 8.011, 5.047], [0.366, 0.251, 4.08], [0.552, 5.5, 7.785], [5.612, 7.857, 1.83], [0.772, 3.441, 3.002], [4.011, 5.207, 6.858], [3.468, 6.246, 10.159], [3.516, 10.685, 3.472]], "La": [[0.391, 10.339, 10.024], [3.967, 10.409, 9.937], [9.329, 8.921, 7.185]], "O": [[2.292, 9.515, 0.353], [3.866, 7.077, 1.201], [3.252, 6.316, 4.453], [5.77, 9.073, 6.468], [2.439, 1.727, 9.985], [6.7, 4.826, 0.19], [0.506, 4.998, 4.33], [4.095, 3.505, 8.111], [2.307, 1.032, 4.631], [0.369, 10.328, 5.983], [1.322, 3.926, 8.933], [5.792, 1.359, 5.664], [9.05, 9.484, 9.546], [2.105, 4.515, 6.429], [1.116, 3.447, 0.941], [6.193, 9.661, 8.97], [0.8, 7.349, 3.204], [7.186, 2.752, 2.15], [3.892, 8.669, 3.005], [5.159, 5.717, 8.643], [10.006, 5.314, 9.414], [4.014, 0.457, 7.72], [1.928, 9.518, 8.084], [7.329, 4.486, 4.194], [5.733, 6.478, 6.007], [8.963, 3.596, 0.556], [1.043, 7.086, 6.295], [7.643, 0.537, 0.886], [0.048, 8.401, 0.787], [5.079, 2.144, 0.013], [5.062, 2.778, 3.087], [9.721, 9.674, 3.309], [2.405, 6.152, 8.415], [7.773, 8.781, 1.968], [5.758, 0.108, 3.379], [8.245, 1.045, 3.726], [9.968, 2.004, 8.615], [0.158, 1.555, 2.565], [4.763, 4.102, 5.382], [1.779, 1.904, 7.218], [10.218, 1.352, 0.229], [8.914, 6.007, 5.938], [3.639, 1.018, 1.755], [9.471, 3.745, 2.935], [0.259, 7.506, 8.702], [8.605, 6.345, 3.154], [3.696, 7.452, 6.884], [1.682, 9.916, 2.975], [6.448, 1.873, 8.53], [3.943, 4.364, 10.721], [2.753, 3.867, 2.757], [9.159, 6.512, 0.625], [3.455, 9.676, 5.337], [6.655, 7.512, 0.021], [0.206, 2.487, 4.827], [1.619, 6.527, 0.283], [8.186, 2.828, 5.818], [6.186, 8.142, 3.845], [7.576, 4.148, 8.599], [10.345, 3.984, 6.827], [4.108, 8.036, 9.39], [5.865, 5.84, 2.608], [8.245, 8.528, 5.153], [8.075, 0.29, 7.134], [5.515, 9.829, 0.916], [7.62, 7.249, 8.272]]}}, "structure_relaxed_by_dft": {"cubic_cell_side_angstrom": 10.747, "positions_angstrom": {"Al": [[2.576, 2.728, 8.532], [1.019, 3.12, 6.223], [1.422, 6.454, 4.661], [2.072, 7.794, 7.707], [10.724, 6.864, 10.413]], "Hf": [[7.375, 6.615, 4.808], [9.337, 4.292, 5.014], [6.721, 2.409, 4.363], [2.125, 8.141, 1.755], [2.349, 0.076, 6.577], [3.085, 2.805, 0.872], [7.782, 4.739, 1.982], [7.631, 9.837, 3.718], [5.703, 3.622, 9.43], [5.818, 1.226, 1.622], [9.674, 7.844, 2.347], [5.992, 0.236, 7.223], [9.03, 1.822, 1.764], [7.92, 5.879, 9.7], [5.634, 7.761, 8.062], [4.431, 4.649, 3.549], [8.286, 2.285, 7.708], [10.537, 3.202, 10.124], [7.38, 9.447, 10.593], [4.476, 8.015, 5.049], [0.36, 0.248, 4.074], [0.555, 5.49, 7.79], [5.607, 7.86, 1.834], [0.773, 3.441, 3.013], [4.003, 5.208, 6.854], [3.474, 6.238, 10.153], [3.51, 10.683, 3.472]], "La": [[0.392, 10.325, 10.006], [3.953, 10.403, 9.932], [9.334, 8.891, 7.152]], "O": [[2.292, 9.498, 0.377], [3.866, 7.054, 1.213], [3.24, 6.314, 4.451], [5.775, 9.065, 6.46], [2.419, 1.726, 9.982], [6.694, 4.807, 0.191], [0.504, 4.992, 4.337], [4.09, 3.507, 8.11], [2.3, 1.039, 4.632], [0.363, 10.308, 5.979], [1.326, 3.918, 8.931], [5.744, 1.344, 5.639], [9.041, 9.469, 9.533], [2.097, 4.515, 6.428], [1.106, 3.44, 0.95], [6.177, 9.667, 8.962], [0.788, 7.351, 3.221], [7.184, 2.733, 2.161], [3.9, 8.664, 3.003], [5.166, 5.719, 8.638], [10.0, 5.299, 9.42], [4.006, 0.472, 7.717], [1.927, 9.519, 8.085], [7.327, 4.487, 4.186], [5.717, 6.476, 5.989], [8.961, 3.578, 0.569], [1.048, 7.087, 6.3], [7.65, 0.518, 0.899], [0.048, 8.38, 0.789], [5.07, 2.122, 10.739], [5.059, 2.811, 3.052], [9.701, 9.699, 3.249], [2.425, 6.133, 8.404], [7.754, 8.755, 1.958], [5.762, 0.129, 3.364], [8.253, 1.054, 3.746], [9.968, 1.994, 8.615], [0.172, 1.553, 2.569], [4.759, 4.095, 5.377], [1.769, 1.908, 7.211], [10.224, 1.337, 0.24], [8.901, 6.02, 5.917], [3.635, 1.028, 1.759], [9.467, 3.737, 2.936], [0.281, 7.488, 8.708], [8.601, 6.328, 3.133], [3.694, 7.45, 6.884], [1.687, 9.899, 2.987], [6.45, 1.871, 8.516], [3.952, 4.351, 10.706], [2.748, 3.88, 2.741], [9.139, 6.511, 0.618], [3.472, 9.687, 5.341], [6.632, 7.506, 10.741], [0.197, 2.487, 4.832], [1.62, 6.51, 0.289], [8.158, 2.825, 5.806], [6.185, 8.152, 3.85], [7.577, 4.143, 8.589], [10.319, 3.983, 6.829], [4.084, 8.028, 9.376], [5.877, 5.857, 2.633], [8.274, 8.516, 5.11], [8.065, 0.292, 7.103], [5.51, 9.823, 0.912], [7.623, 7.247, 8.253]]}}, "run_times": ["melt and quench on the learned potential PET-MAD-S 1.6 (with VASP's single points, to correct its pressure), 6 runs (99 to 101 atoms): 4,945 to 6,942 s each on 4 vCPUs (AMD EPYC).", "r²SCAN+rVV10 relaxation in VASP, 6 runs (99 to 101 atoms): 464 to 2,677 s each on 16 vCPUs (AMD EPYC, Intel Xeon).", "r²SCAN response to a field in VASP, 4 runs (99 to 101 atoms): 1,225 to 2,979 s each on 16 vCPUs (AMD EPYC, Intel Xeon).", "r²SCAN+rVV10 force constants in VASP, 4 runs (99 to 101 atoms): 698 to 1,375 s each on 16 vCPUs (AMD EPYC, Intel Xeon).", "r²SCAN+rVV10 elastic constants in VASP, 6 runs (99 to 101 atoms): 1,006 to 2,261 s each on 16 vCPUs (AMD EPYC, Intel Xeon).", "HSE06 levels in VASP, 4 runs (99 to 101 atoms): 213 to 366 s each on 16 vCPUs (AMD EPYC, Intel Xeon).", "r²SCAN optical spectrum in VASP, 4 runs (99 to 101 atoms): 572 to 962 s each on 16 vCPUs (AMD EPYC, Intel Xeon).", "r²SCAN response to a field in VASP (again, by damped steps, as the Born charges had missed their sum rule) (101 atoms): 3,316 s on 16 vCPUs (AMD EPYC)."]}